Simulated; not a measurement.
{"formula": "CsRu(SO4)2", "space_group": "C2/m", "property": "refractive index and optical absorption", "method": {"name": "r²SCAN by independent particles, moved to HSE06's gap, without excitons, local fields, phonons or spin–orbit coupling", "program": "dft", "known_error": "We have no test on magnets, and in our tests on 54 other crystals with direct gaps over 1.2 eV, it missed the refractive index measured below the gap by 3% on average."}, "notes": ["The onsets share the error of HSE06's gap. In our one test on a magnet of a 4d or 5d metal HSE06's gap was about 2 eV wider than the measured one, and in 44 magnetic insulators of 3d metals it missed by 0.7 eV on average.", "The remaining notes are on the crystal's structure and ground state.", "r²SCAN can choose the wrong magnetic order, or give one to a crystal that really has none."], "caution": "Some of these results are doubtful; see the notes after them.", "structure": {"cell": {"a": 8.177, "b": 5.218, "c": 8.652, "beta": 96.27}, "sites": [["Cs", "2a", 0, 0, 0], ["Ru", "2c", 0, 0, 0.5], ["S", "4i", 0.38, 0, 0.6783], ["O", "4i", 0.2536, 0, 0.5442], ["O", "4i", 0.3205, 0, 0.8299], ["O", "8j", 0.0098, 0.2696, 0.3318]], "relaxed_in": "r²SCAN", "starting_structure": "a calculated one from the Open Quantum Materials Database"}, "values": {"refractive_index_at_long_wavelengths": 1.74, "electronic_permittivity": 3.02, "refractive_index_at_589_nm": 1.78, "refractive_index_at_589_nm_by_polarisation": {"at 20° from a": 1.71, "at 13° from c": 1.76, "along b": 1.87}, "birefringence_at_long_wavelengths": 0.116, "birefringence_at_589_nm": 0.164, "abbe_number": null, "onset_of_direct_absorption_at_1_per_μm_eV": 2.81, "onset_above_band_gap_eV": 0.41, "onset_of_direct_absorption_at_10_per_μm_eV": 3.48, "direct_absorption_at_589_nm_per_μm": 0, "efficiency_of_an_ideal_solar_cell_0.5_μm_thick_by_direct_absorption_percent": 3.2}, "ground_state": {"method": "r²SCAN", "program": "dft", "energy_above_hull_meV_per_atom": 0, "magnetic_order": "antiferromagnetic"}, "notes_on_the_results": {"notes": ["Every transition is moved up by 1.64 eV, which makes the least direct gap 2.40 eV, as in HSE06. That is also its band gap.", "The transition across r²SCAN's least direct gap is forbidden or nearly so: its Kane energy 2|p|²/m is under 0.01 eV. No transition at that point up to 3.0 eV higher has a mean Kane energy of 1 eV.", "Direct absorption that is under 1 per μm, but can still matter in a thick piece, begins at the least direct gap of 2.40 eV.", "Some polarisation reaches 1 per μm at 2.79 eV, but from 2.89 to 3.18 eV none does, and only at 4.70 eV do they all. The first polarisation lies at 20° from b and the last at 30° from c, 76° apart. In between, the strongest absorption falls back to 0.01 per μm, at 3.14 eV.", "Up to 9 eV, the mean ε₂, smoothed by 0.1 eV, has 5 peaks, of which the lowest in energy and the most prominent are 1.7 at 3.5 eV, 2.0 at 5.0 eV, 2.4 at 6.6 eV and 2.2 at 8.7 eV.", "The mean index rises by 0.0429 from 656 to 486 nm, for an Abbe number of 18.2, which doesn't count, since the crystal absorbs at or near those wavelengths.", "Sunlight (AM1.5G) offers 7.6 mA/cm² above the band gap of 2.40 eV, of which a film 500 nm thick on a mirror, with no reflection at its front, absorbs 1.7. With only the radiative loss of a perfect absorber with that gap, a film's efficiency would be 3.2%. That is as uncertain as the absorption near the edge.", "The shift exceeds the gap that it corrects, so the strength of the absorption near the edge is uncertain. Where that absorption is strong, the index is uncertain too, even at long wavelengths. In a magnet one shift for all transitions is crude, and those within an ion's own shell, which colour many such crystals, are missing. Its magnetic order, with its orbitals, has less symmetry than the given structure, and so adds to any difference between polarisations. Domains, or warmth, would average that part out.", "A weaker band lies below the main absorption, and the onset at 1 per μm may be either's.", "The remaining notes are on the crystal's structure and ground state.", "Without a U, the gap in r²SCAN of a compound with moments on an open d shell can be several times too narrow.", "The ground state leaves out spin–orbit coupling, which is strong on Ru, and can change or remove the moments, and with them the order and any gap."]}, "run_times": {"this_property": ["HSE06 single point with band energies (24 atoms, 20 k-points, bands at 7 k-points, spin-polarised): 48 s on 16 vCPUs (Intel Xeon).", "r²SCAN single point with independent-particle optics (24 atoms, 128 k-points, 172 bands, k·p interpolation between the k-points, spin-polarised): 2.7 min on 16 vCPUs (Intel Xeon).", "r²SCAN single point with independent-particle optics (24 atoms, 128 k-points, 1 k-point for the optics, 42 empty bands, spin-polarised): 57 s on 16 vCPUs (AMD EPYC).", "Together these used 71 vCPU-minutes."]}}